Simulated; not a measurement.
{"formula": "Zn3Sb4O6F6", "space_group": "I-43m", "property": "band gap under pressure", "method": {"name": "r²SCAN, from cells of slightly less and more volume with the shape and atoms relaxed, at 0 K", "program": "dft", "known_error": "In our tests of r²SCAN on nine mostly stiff crystals without moments, the gap's dE/d ln V was on average 1.0 eV from the measured one and its dE/dP 7 meV per GPa, though a soft crystal's error per GPa can be many times that."}, "notes": ["The slopes leave out spin–orbit coupling, which can change them.", "The remaining notes are on the crystal's structure and ground state.", "The gap in r²SCAN is typically 20 to 30% too narrow, by our tests."], "values": {"gap_slope_with_pressure_meV_per_GPa": -57.1, "gap_slope_with_log_volume_eV": 4.64, "least_direct_gap_slope_with_log_volume_eV": 4.01, "hydrostatic_bulk_modulus_GPa": 81.3}, "structure": {"cell": {"a": 8.167}, "sites": [["Zn", "6b", 0, 0.5, 0.5], ["Sb", "8c", 0.1608, 0.1608, 0.1608], ["O", "12e", 0.2498, 0, 0], ["F", "12d", 0.25, 0.5, 0]], "relaxed_in": "r²SCAN", "starting_structure": "a measured one from the Crystallography Open Database"}, "ground_state": {"method": "r²SCAN", "program": "dft", "energy_above_hull_meV_per_atom": 0, "band_gap_eV": 3.53, "band_gap_with_spin_orbit_eV": 3.5, "magnetic_order": "none"}, "notes_on_the_results": {"notes": ["With 2% less and more volume (steps of 0.02 in ln V), and the shape and atoms relaxed, the pressure changes by +1.70 and −1.55 GPa, which is a bulk modulus of 81.3 GPa.", "The r²SCAN gap changes by −93 meV when squeezed and by +92 meV when stretched, so dE/d ln V is 4.64 eV and dE/dP is −57.1 meV per GPa.", "The least direct gap changes by −81 meV when squeezed and by +80 meV when stretched, so its dE/d ln V is 4.01 eV and its dE/dP is −49.4 meV per GPa."]}, "run_times": {"this_property": ["r²SCAN relaxation in a fixed cell, 3 runs (19 atoms, 6×6×6 k-mesh): from 7 s (1 step) to 14 s (4 steps) on 16 vCPUs (AMD EPYC), summing to 34 s.", "r²SCAN single point with band energies, 3 runs (19 atoms, 32 k-points, bands at 8 k-points): 10 to 13 s each on 4 vCPUs (AMD EPYC), summing to 34 s.", "Together these used 11 vCPU-minutes."]}}